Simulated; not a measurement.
{"step": "H in the O vacancy → the vacancy + H on a nearby anion, in a cell of charge +1", "site": "a vacancy of O", "place": "5.9 Å into the amorphous Al₂O₃ from interface 1, the upper As-terminated (001) face of GaAs under Al₂O₃", "stack": "Al₂O₃ on As-terminated GaAs(001)", "series": ["the step H in the O vacancy → the vacancy + H on a nearby anion, in a cell of charge +1, at the O vacancy of amorphous Al₂O₃ in a stack of Al₂O₃ on As-terminated GaAs(001), by its depth at interface 1, the upper As-terminated (001) face of GaAs under Al₂O₃"], "model": "The clean cell has 242 atoms and is 11.3 × 11.3 Å in the plane. It repeats 19 Å of GaAs and 12 Å of amorphous Al₂O₃, with no vacuum. The cell is a periodic stack of 19 Å of GaAs(001), at its own r²SCAN lattice in the plane, and 12 Å of amorphous Al₂O₃, of about 3.1 g/cm³. The channel's two faces have 12 As–Al and 4 As–H bonds, and 4 As–As between their own atoms. The film has just enough oxygen to close every shell. The learned potentials NEP89 and PET-MAD melted the film and cooled it over about 110 ps, with restraints that kept the faces' chosen bonds, the layers and a small dipole, and kept it from crystallising. It was chosen from several such quenches for a clean gap and a weak field in the channel, in r²SCAN. r²SCAN made and undid 24 defects in it, to let it settle, and relaxed its atoms and its period. A real interface has many local structures, and this is only one model. Its faces' As was allowed to bond to the film's metal but not to O, which sets a large dipole. Eight As atoms there are threefold. In HSE06 the film's bands, and probably its defects' levels with them, lie 1.0 eV lower against the channel than on a cation-terminated (001) face, and the barrier for electrons is 0.4 eV in place of 1.4. Measured barriers are nearer the latter.", "method": "Plane-wave PAW DFT in our DFT code, with waves that fade out about a cutoff of 510 eV and end at 561, the one k-point (¼, ¼, ¼) and 0.01 eV of Gaussian smearing. A model of springs sketched routes for this step, with its possible partners and the sides from which they meet. A learned potential followed those, and proposed 4 routes. The meta-GGA r²SCAN took a single point at each one's top, and relaxed the ends of each, with all atoms free in a fixed lattice. It ran a climbing-image nudged elastic band of five inner images on 1 of them. The screened hybrid HSE06 then relaxed that route's ends and band again. The values in the double range-separated hybrid HISS are single points on HSE06's structures. A charge's periodic images are removed by this study's own solution of Komsa and Pasquarello's model for layered dielectrics. A band edge is the bulk's in the same functional, lined up by the potential in its layer. Every functional's start, top and end were solved with a search for lower electronic states. This is one step at one site of one model, and another mechanism can be lower. The energies have no vibrations, tunnelling or temperature.", "known_errors": "Against 10 measured activation energies of H₂'s reaction with dangling bonds and of the H's loss, with zero-point terms, HSE06 was 0.35 eV off on average (16% of their size). That missed our marks, but beat predicting no change between like cases. The others' mean misses were: HISS 0.36 eV (17%), r²SCAN 0.39 eV (18%). At the Si and Ge of a channel, its barriers counted from H₂ in the gas were on average 0.33 eV too low (21%), and its energies to free an H atom 0.48 eV too high (18%). Some of the measured barriers count from H₂ dissolved in the oxide, which could move that first error by 0.1 eV (6%) either way. Those are all in Si, SiGe, SiC or SiO₂, and no other material's, passivant's or step's energy was checked. In 162 cases drawn at random, a wider search from another seed found a top over 0.1 eV lower in r²SCAN for 11, by up to 1.05 eV (65% of its barrier). In 124 cases, VASP's r²SCAN barrier on the same structures differed by 0.01 eV on average (0.9%).", "notes": ["In HSE06 and r²SCAN an atom over 5 Å away moves by over 0.4 Å between the ends, so the energies may include a change in the stack itself.", "In r²SCAN another route's end, with the products placed otherwise, lies 1.04 eV under this one's, so the barrier from there is that much higher."], "conventions": "The reaction energy is the end's less the start's. Each is this route's own local minimum, with the reactants or the products side by side, and their lowest form can lie well under it. Atoms keep their numbers in the clean stack, but for added ones and the site's own H, which follow those, and z runs across the layers. Each near atom is given in one periodic image, so a bond may cross the cell's edge. An IAO charge is an atom's charge in our DFT code's intrinsic atomic orbitals. This thin cell's gap is wider than the bulk's, so it can hold a carrier on atoms that it would leave in a thick layer.", "bonds_in_HSE06": {"broken": ["Al141–H243", "O172–Al190", "Al191–O232"], "formed": ["Al124–O232", "O161–H243"]}, "barrier_eV": {"HSE06": 2.63, "HISS": 2.87, "r²SCAN": 2.68}, "reverse_barrier_eV": {"HSE06": 0.94, "HISS": 0.97, "r²SCAN": 0.82}, "reaction_energy_eV": {"HSE06": 1.7, "HISS": 1.9, "r²SCAN": 1.86}, "agreement_of_the_functionals": {"spread_of_the_barrier": "0.24 eV, or 9% of HSE06's barrier", "all_give_the_reaction_energy_one_sign": true}, "paths": {"HSE06": {"distance_along_it_angstrom": [0.0, 0.82, 1.84, 2.51, 3.57, 4.53, 5.28], "uncorrected_energy_eV": [0.0, 0.05, 0.05, 0.42, 2.64, 1.85, 1.7], "lengths_angstrom": {"Al124–O232": [2.89, 2.72, 1.99, 1.99, 1.9, 1.84, 1.86], "Al141–H243": [1.63, 1.64, 1.64, 1.61, 1.96, 2.63, 2.98], "O161–H243": [2.65, 2.62, 2.63, 2.21, 1.19, 0.97, 0.98], "O172–Al190": [2.05, 2.75, 2.92, 2.89, 2.89, 2.88, 2.8], "Al191–O232": [1.92, 2.03, 2.83, 2.82, 2.81, 2.81, 2.72], "Al195–H243": [2.19, 2.13, 2.12, 1.81, 1.81, 2.23, 2.4]}}, "r²SCAN": {"distance_along_it_angstrom": [0.0, 0.8, 1.6, 2.52, 3.35, 4.08, 4.83], "uncorrected_energy_eV": [0.0, 0.07, 0.04, 0.86, 2.69, 2.13, 1.86], "lengths_angstrom": {"Al124–O232": [2.87, 2.59, 2.02, 1.99, 1.9, 1.85, 1.86], "Al141–H243": [1.64, 1.64, 1.64, 1.61, 1.99, 2.5, 2.99], "O161–H243": [2.62, 2.61, 2.63, 1.99, 1.18, 0.98, 0.98], "O172–Al190": [2.07, 2.79, 2.91, 2.88, 2.89, 2.89, 2.83], "Al191–O232": [1.93, 2.1, 2.76, 2.8, 2.8, 2.8, 2.76], "Al195–H243": [2.12, 2.07, 2.08, 1.76, 1.81, 2.15, 2.41]}}}, "hydrogen's_vibrations_in_r²SCAN": {"moving_atoms_with_all_others_held": ["H243"], "harmonic_modes_per_cm": {"start": [754, 955, 1794], "top": ["1069i", 888, 1641], "end": [866, 986, 3382]}, "zero_point_energy_to_add_eV": {"barrier": {"H": -0.06, "D": -0.043}, "reverse_barrier": {"H": -0.168, "D": -0.119}, "reaction_energy": {"H": 0.107, "D": 0.076}}}, "rates": {"about": "Estimates as (kT/h) exp(−barrier/kT), with any zero-point term above, and with no entropy or tunnelling. They are for atoms that already lie as at that end, so the supply of a reactant isn't in them. A barrier under 0.15 eV has none, nor has a path with no top between its ends, or an end that is held or that lies over a dip. The isotope ratio is from the harmonic partition functions of the modes above. An error of 0.1 eV is a factor of 18 at 125 °C, and of 6 at 400 °C.", "forward at 125 °C": {"log10_per_second": {"HSE06": -19.6, "HISS": -22.7, "r²SCAN": -20.2}, "spread_in_decades": 3.1, "rate_over_that_with_D_for_every_moving_H": 1.8}, "forward at 400 °C": {"log10_per_second": {"HSE06": -6.1, "HISS": -7.9, "r²SCAN": -6.5}, "spread_in_decades": 1.8, "rate_over_that_with_D_for_every_moving_H": 1.6}, "reverse at 125 °C": {"log10_per_second": {"HSE06": 3.1, "HISS": 2.8, "r²SCAN": 4.7}, "spread_in_decades": 1.9, "rate_over_that_with_D_for_every_moving_H": 4.4}, "reverse at 400 °C": {"log10_per_second": {"HSE06": 7.4, "HISS": 7.1, "r²SCAN": 8.3}, "spread_in_decades": 1.2, "rate_over_that_with_D_for_every_moving_H": 2.5}}, "electrons_in_HSE06": {"gap of GaAs, eV": 1.25, "start": {"iao_charges": {"H243": -0.27, "Al141": 1.24, "Al195": 1.32, "Al182": 1.27, "O161": -0.91}}, "top": {"iao_charges": {"H243": 0.21, "Al141": 0.89, "Al195": 1.17, "Al182": 1.24, "O161": -0.83}, "localised orbitals over the valence edge of GaAs": [{"eV": -2.5, "spin": "both", "filling": 1.0, "largest_shares": {"H243": 0.1, "Al141": 0.08, "O161": 0.05, "Al195": 0.03}}, {"eV": -2.49, "spin": "both", "filling": 1.0, "largest_shares": {"H243": 0.1, "Al141": 0.07, "O161": 0.05, "Al195": 0.02}}]}, "end": {"iao_charges": {"H243": 0.4, "Al141": 0.86, "Al195": 1.09, "Al182": 1.16, "O161": -0.73}, "localised orbitals over the valence edge of GaAs": [{"eV": -2.44, "spin": "both", "filling": 1.0, "largest_shares": {"Al141": 0.13, "Al195": 0.07, "Al182": 0.04, "O187": 0.02}}]}}, "ends_in_HSE06": {"start": [{"atom": "H243", "bonds_angstrom": {"Al141": 1.634}}, {"atom": "Al141", "bonds_angstrom": {"H243": 1.634, "O132": 1.699, "O203": 1.787, "O197": 1.796}, "bond_angles_degrees": [94.3, 98.8, 109.3, 117.5, 118.5, 119.7]}, {"atom": "Al195", "bonds_angstrom": {"O239": 1.768, "O149": 1.773, "O161": 1.799, "O193": 1.891}, "bond_angles_degrees": [88.7, 94.1, 102.2, 111.5, 114.3, 141.4]}, {"atom": "Al182", "bonds_angstrom": {"O111": 1.794, "O122": 1.829, "O187": 1.874, "O145": 1.906, "O239": 2.019}}, {"atom": "O161", "bonds_angstrom": {"Al124": 1.761, "Al195": 1.799, "Al206": 1.816}, "bond_angles_degrees": [93.7, 113.0, 150.9]}], "end": [{"atom": "H243", "bonds_angstrom": {"O161": 0.978}}, {"atom": "Al141", "bonds_angstrom": {"O132": 1.75, "O203": 1.834, "O197": 1.873}, "bond_angles_degrees": [87.7, 107.3, 113.4]}, {"atom": "Al195", "bonds_angstrom": {"O239": 1.78, "O149": 1.801, "O161": 1.997, "O193": 2.048}, "bond_angles_degrees": [79.6, 88.0, 101.2, 102.3, 110.5, 146.6]}, {"atom": "Al182", "bonds_angstrom": {"O111": 1.839, "O122": 1.85, "O187": 1.899, "O145": 1.919, "O239": 2.004}}, {"atom": "O161", "bonds_angstrom": {"H243": 0.978, "Al206": 1.864, "Al195": 1.997, "Al124": 2.104}, "bond_angles_degrees": [93.6, 95.9, 102.1, 103.9, 119.8, 136.1]}]}, "near_atoms_in_HSE06_angstrom": {"start": {"H243": [-0.92, 0.73, 0.95], "O161": [0.11, -0.56, -1.12], "Al195": [-1.38, 0.45, -1.17], "Al141": [-0.11, -0.09, 2.11], "O203": [1.15, -1.11, 1.35], "Al124": [1.15, -1.72, -0.29], "O136": [0.89, 2.3, -1.01], "Al206": [0.3, -0.6, -2.92], "O239": [-1.98, 2.04, -0.7], "O193": [-0.88, 1.0, -2.91], "O149": [-2.66, -0.77, -1.14], "Al114": [2.52, 2.08, -0.28], "O132": [0.99, 0.76, 3.09], "O197": [-1.51, -0.87, 2.93], "O228": [3.24, 0.59, -0.36], "Al182": [-2.22, 2.17, 1.3], "O220": [0.41, -3.27, -0.78], "O155": [1.65, 0.64, -3.12], "O241": [2.84, -1.92, -0.87], "O187": [-3.45, 0.77, 1.24], "Al159": [-3.15, -0.79, 2.05], "O133": [-1.35, -1.31, -3.32], "O122": [-0.89, 3.43, 1.35], "O238": [1.31, -2.17, -3.04], "O232": [1.86, -4.03, 1.28], "O145": [-1.93, 2.18, 3.18], "Al140": [-2.23, 0.15, -3.98], "Al190": [4.54, 4.31, 0.12], "O172": [3.94, -5.15, -0.45], "Al191": [3.69, -4.61, 1.28]}, "top, those over 0.1 Å from the start": {"H243": [0.0, 0.0, 0.0], "O161": [0.18, -0.71, -0.94], "Al195": [-1.45, 0.45, -0.98], "Al141": [-0.11, 0.07, 1.95], "O203": [1.29, -0.95, 1.4], "Al124": [1.24, -2.08, -0.02], "Al206": [0.31, -0.64, -2.78], "O239": [-2.08, 2.08, -0.68], "O193": [-0.86, 0.93, -2.74], "O132": [0.71, 1.07, 3.06], "O220": [0.29, -3.32, -0.95], "Al159": [-3.05, -0.8, 2.04], "O232": [1.43, -3.55, 1.16], "Al140": [-2.18, 0.11, -3.89], "Al190": [4.7, 3.9, 0.23], "O172": [3.83, -4.78, -0.51], "Al191": [4.02, -4.65, 1.17]}, "end, those over 0.1 Å from the start": {"H243": [1.03, 0.03, -0.84], "O161": [0.34, -0.63, -1.07], "Al195": [-1.33, 0.44, -0.85], "Al141": [-0.21, 0.05, 1.87], "O203": [1.17, -1.02, 1.3], "Al124": [1.29, -2.18, -0.01], "O193": [-0.83, 0.92, -2.78], "O132": [0.92, 0.8, 2.98], "O228": [3.14, 0.55, -0.39], "O220": [0.27, -3.32, -0.96], "O133": [-1.3, -1.39, -3.27], "O232": [1.45, -3.64, 1.14], "Al140": [-2.17, 0.13, -3.85], "Al190": [4.71, 3.96, 0.23], "O172": [3.84, -4.82, -0.5], "Al191": [3.98, -4.63, 1.18]}}, "run_times": ["r²SCAN relaxation in our DFT code (242 atoms): 146 s on 16 vCPUs (AMD EPYC).", "r²SCAN single point with a search for lower states in our DFT code, 4 runs (242 atoms): 100 to 435 s each on 32 vCPUs (AMD EPYC, Intel Xeon).", "sketches of the reaction's routes from a model of springs: 4 s on 2 vCPUs (AMD EPYC).", "searches for saddles and their ends with a learned potential, and not DFT (242 atoms): 48 s on one shared H100.", "r²SCAN single point in our DFT code, 4 runs (242 atoms): 66 to 107 s each on 16 vCPUs (AMD EPYC).", "r²SCAN relaxation of a reaction's end in our DFT code, 8 runs (242 atoms): 243 to 483 s each on 16 vCPUs (AMD EPYC, AMD EPYC 9755, Intel Xeon).", "r²SCAN elastic band in our DFT code (242 atoms): 1,620 s on 32 vCPUs (Intel Xeon).", "HSE06 relaxation in our DFT code (242 atoms): 32 s on one H200.", "HSE06 single point with a search for lower states in our DFT code (242 atoms): 48 s on one H200.", "HSE06 relaxation of a reaction's end in our DFT code, 2 runs (242 atoms): 245 to 370 s each on 32 vCPUs (AMD EPYC, Intel Xeon).", "HSE06 elastic band in our DFT code (242 atoms): 143 s on one H100.", "HSE06 single point with a search for lower states in our DFT code, 3 runs (242 atoms): 1,091 to 2,688 s each on 32 vCPUs (AMD EPYC, Intel Xeon).", "HISS single point with a search for lower states in our DFT code, 3 runs (242 atoms): 1,124 to 2,896 s each on 32 vCPUs (AMD EPYC, Intel Xeon).", "HISS single point with a search for lower states in our DFT code (242 atoms): 74 s on one H200.", "r²SCAN displacements of hydrogen in our DFT code, 3 runs (242 atoms): 243 to 347 s each on 16 vCPUs (AMD EPYC)."]}